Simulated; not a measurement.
{"film": "amorphous Ga–Zn oxide (Ga:Zn = 2:1)", "defect": "an oxygen vacancy", "method": "Plane-wave PAW DFT in VASP 6.6.1, with the potentials In_d, Ga_d_GW, Zn, O and H, at 450 eV, in a periodic amorphous cell of about 72 metal atoms, made self-consistent at the one k-point (¼, ¼, ¼). Each run begins with a rough one in PBEsol, which in a charged cell gives a BRMIX warning, as it starts from neutral atoms. Every run is a single point at a structure that r²SCAN relaxed in our DFT code, in a cell that a learned potential had quenched. A defect's structure is a minimum from a search about one site. It needn't be the lowest there, nor its charge the stable one. The cell has one defect for about 100 O, and a uniform background cancels any charge. Its O are matched to the perfect film's by the least movement, which also names any vacant site, and a distance from the defect is from the nearest of that site and its H. r²SCAN and LAK are meta-GGAs, and HSE06 is a screened hybrid. A shift is a core electron's binding energy, as XPS sees it, less its element's mean in the perfect cell. An initial-state shift has no hole, and is that of the depth of r²SCAN's 1s level, for the metals too. A shift with the hole comes from the cost in total energy of taking an electron from one atom's O 1s, In 3d, Ga 2p or Zn 2p shell and out of the cell, while the valence electrons relax, without spin, and the atoms and the other core electrons are held. That cost less the 1s level's depth is set against its mean over eight O, or two atoms of that metal, drawn at random from the perfect cell, and the difference is added to the initial-state shift. A defect's cell is aligned with the perfect one on the levels of the half of the atoms that lie furthest from the defect. The atoms described are any hydroxyl's O, the nearest metal to any H on metal and, where electrons are trapped, the nearby metal or pair of metals whose spheres gain most s electrons in r²SCAN. Beside an H, those must also match the metals that hold the electrons in our DFT code. If that leaves no O or no metal, the most changed one is added, which is that within 4 Å whose 1s level the defect moves most, up or down. In, Ga and Zn count as bonded to O within 2.65, 2.35 and 2.5 Å, and to H within 2.45, 2.2 and 2.25, and H to O within 1.3.", "film's_making": "The film is modelled by 8 cubic, periodic and stoichiometric cells of 168 atoms, with no surface and no hydrogen of their own. A learned potential cooled each from a melt, at 10 K/ps from 1,900 to 700 K, at no pressure. r²SCAN relaxed the cells to zero pressure, though a cube keeps a shear stress of about 1 GPa, and aged them: it put a vacancy (neutral, and +2) or a proton at each O, or a hydride beside each metal atom, relaxed, undid that and relaxed again, and kept any form that was over 0.04 eV lower with no O–O or metal–metal bond. A wider search can still find lower ones. A sputtered or ALD film isn't made so, and its structure may differ.", "known_errors": "An initial-state shift can have the wrong sign beside a defect: in our first 450 or so defects, r²SCAN's hole added 0.4 to 1.0 eV at a hydroxyl, and took 0.3 to 1.0 eV from a metal with trapped electrons, 0.2 ± 0.1 from a hydride's metal and 0.1 ± 0.2 from an O beside a vacancy. Beside a charged defect that was alone, with no free carriers, the shifts would be roughly 0.2 eV higher for each positive charge and lower for each negative one, which can be 100% of them, and that isn't added. The few drawn atoms leave the zero of the shifts with a hole unsure by about 0.04 eV, or 8% of a shift of 0.5 eV. In five defects' cells, a cutoff of 600 eV or four k-points moved r²SCAN's shifts by at most 0.01 eV, or 2% of their mean size. Between gases, such shifts were within about 5% of those of PySCF with all electrons, though each metal had only two or three gases. No larger cell was tried, and no second code has repeated a film.", "lab_check": "Against hydroxyls' measured O 1s shifts in eight crystalline hydroxides and oxyhydroxides, r²SCAN's were 14% (0.16 eV) off on average, mostly too small, which passes our bar of 25%. LAK's and HSE06's were 12% off. In amorphous InGaZnO₄, ZnGa₂O₄ and ZnAl₂O₄, seven separations of O 1s from a metal's line, less the same in that metal's own oxide, were 92% (0.23 eV) off in r²SCAN, which misses that bar, though the sources themselves scatter by 0.1 to 0.3 eV. The shifts of metal–metal bonds in GaSe and InSe had the right sign and were 33% too small, but are too few for a test. No shift at a vacancy or a hydride was checked.", "series": "XPS shifts: oxygen vacancies in amorphous Ga–Zn oxide (Ga:Zn = 2:1)", "cell": {"name": "cell 8, site 138", "atoms_with_no_defect": "Ga48 Zn24 O96", "side_Å": 12.94, "film's_density_g/cm³": 5.08}, "charge": "0", "metals_about_the_vacant_site_in_the_perfect_film": "Ga2Zn2", "atoms_within_4_Å_of_the_defect_or_described_below,_by_their_numbers_in_this_cell,_xyz_in_Å": "the vacant site: 0.00 0.00 0.00; Zn 68: 1.27 0.99 -0.01; Zn 48: -1.02 1.03 0.75; Ga 2: -0.02 -0.61 -1.75; O 113: -1.68 -0.52 1.72; O 103: 1.24 -1.89 -0.99; Ga 13: -0.26 -1.74 1.82; O 105: 2.97 0.16 -0.34; O 162: 1.29 -1.07 2.52; O 117: 0.22 1.68 2.51; O 148: -1.27 0.20 -2.81; O 85: 1.54 -0.01 -2.83; O 157: -0.48 -3.13 0.68; O 143: 1.33 3.03 0.30; O 160: -0.85 -2.35 -2.19; O 122: -2.27 2.55 0.68; Ga 17: 2.92 -1.35 -1.43; Ga 12: 0.17 -3.46 -1.02; Zn 64: 1.85 0.75 3.17; Zn 61: -3.54 -1.09 1.18; O 73: -0.77 3.50 -1.71", "about_this_form": ["The perfect film here is a lower form of the cell, to which the search for this defect led, though the drawn atoms are the first form's."], "atoms": [{"line": "O 1s of atom 143", "is": "the most changed O within 4 Å", "neighbours_(and_how_many_O_each_metal_has)": "Ga at 1.84 Å (4 O), Ga at 1.87 Å (4 O), Zn at 2.06 Å (2 O)", "from_the_defect_Å": 3.32, "in_the_perfect_film": "Ga at 1.85 Å (4 O), Ga at 1.88 Å (4 O), Zn at 1.97 Å (4 O)", "moved_from_there_Å": 0.13, "initial-state_shift_in_r²SCAN_eV": 0.54, "of_which_the_change_from_the_perfect_film_eV": -0.26, "shift_with_the_hole_eV": {"r²SCAN": 0.29, "LAK": 0.32, "HSE06": 0.32}}, {"line": "Zn 2p of atom 68", "is": "a metal with a share of the trapped electrons", "neighbours": "O at 1.92 and 2.06 Å; nearest metal Zn at 2.42 Å", "from_the_defect_Å": 1.62, "in_the_perfect_film": "O at 1.90, 1.97, 1.97 and 2.25 Å; nearest metal Ga at 2.90 Å", "moved_from_there_Å": 0.48, "s_electrons_gained_in_r²SCAN": 0.12, "initial-state_shift_in_r²SCAN_eV": 1.55, "of_which_the_change_from_the_perfect_film_eV": 0.72, "shift_with_the_hole_eV": {"r²SCAN": 0.76, "LAK": 0.8, "HSE06": 0.74}}, {"line": "Zn 2p of atom 48", "is": "a metal with a share of the trapped electrons", "neighbours": "O at 1.94, 1.96 and 2.25 Å; nearest metal Zn at 2.42 Å", "from_the_defect_Å": 1.64, "in_the_perfect_film": "O at 1.88, 1.95, 1.98 and 2.15 Å; nearest metal Ga at 2.87 Å", "moved_from_there_Å": 0.35, "s_electrons_gained_in_r²SCAN": 0.05, "initial-state_shift_in_r²SCAN_eV": 0.95, "of_which_the_change_from_the_perfect_film_eV": 0.38, "shift_with_the_hole_eV": {"r²SCAN": 0.29, "LAK": 0.3, "HSE06": 0.3}}], "other_atoms_within_4_Å": {"columns": "the atom (and its neighbours), its distance from the defect in Å, its initial-state shift in r²SCAN, and the change in that from the perfect film, in eV", "rows": ["Ga 2 (4 O, was 5 O) 1.85 0.20 0.40", "O 113 (GaZn2, was Ga2Zn2) 2.45 0.07 0.01", "O 103 (Ga3) 2.47 -0.38 0.24", "Ga 13 (4 O, was 5 O) 2.53 0.27 0.06", "O 105 (Ga2Zn) 3.00 0.06 -0.02", "O 162 (Ga2Zn) 3.03 0.54 0.12", "O 117 (GaZn3) 3.03 0.33 -0.18", "O 148 (GaZn2) 3.09 -0.54 0.16", "O 85 (Ga3) 3.22 0.31 0.15", "O 157 (Ga2Zn) 3.24 -0.37 0.13", "O 160 (Ga3) 3.32 -0.20 0.19", "O 122 (Ga2Zn) 3.48 0.37 -0.13", "Ga 17 (4 O) 3.52 -0.08 0.15", "Ga 12 (5 O) 3.61 -0.35 0.10", "Zn 64 (4 O) 3.74 0.40 -0.22", "Zn 61 (4 O) 3.89 0.06 0.03", "O 73 (Ga3) 3.97 0.60 -0.07"]}, "initial-state_shifts_in_r²SCAN_of_the_cell's_95_O": {"mean_change_from_the_perfect_film_of_the_12_within_4_Å_eV": 0.03, "greatest_eV": {"here": 0.89, "at_the_same_sites_in_the_perfect_film": 0.92}, "number_over_+0.8_eV": {"here": 1, "at_the_same_sites_in_the_perfect_film": 2}}, "mean_seconds_for_one_hole_on_16_vCPUs,_with_the_last_two_starting_from_r²SCAN's_orbitals": {"the start in PBEsol": 262, "r²SCAN": 315, "LAK": 305, "HSE06": 2716}, "run_times": ["r²SCAN ground state, with core levels and field gradients, in VASP, 2 runs (167 to 168 atoms): 357 to 559 s each on 16 vCPUs (AMD EPYC).", "single points with a core hole in r²SCAN, then LAK, then HSE06, in VASP, 3 runs (167 atoms): 3,376 to 3,842 s each on 16 vCPUs (AMD EPYC, Intel Xeon).", "LAK ground state, with core levels and field gradients, in VASP (167 atoms): 576 s on 16 vCPUs (Intel Xeon).", "HSE06 ground state, with core levels and field gradients, in VASP (167 atoms): 3,139 s on 16 vCPUs (AMD EPYC)."]}